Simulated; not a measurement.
{"formula": "NiCu", "space_group": "P-3m1", "property": "altermagnetism and spin splitting", "method": {"name": "r²SCAN", "program": "dft", "known_error": "Its classing of a given order agreed with a second analysis for all 137 antiferromagnets in our tests, so it is as sure as the calculated order and structure."}, "notes": ["The remaining notes are on the crystal's structure and ground state.", "r²SCAN can give a metal moments that are too large, or that the real one lacks, and can choose the wrong order."], "caution": "The crystal's structure or ground state is in some doubt; see the notes after the results.", "values": {"is_altermagnet": false, "largest_spin_moment_within_a_sphere_μB": 0.71}, "structure": {"cell": {"a": 2.486, "c": 8.201}, "sites": [["Ni", "2d", "1/3", "2/3", 0.1196], ["Cu", "2d", "1/3", "2/3", 0.6277]], "relaxed_in": "r²SCAN", "starting_structure": "a calculated one from the Alexandria database"}, "ground_state": {"method": "r²SCAN", "program": "dft", "energy_above_hull_meV_per_atom": 44, "magnetic_order": "antiferromagnetic", "kind_of_order_is_decided_in_this_method": false}, "notes_on_the_results": {"notes": ["In the calculated order, spins are parallel out to 6.07 Å, and opposed in all of the Ni–Ni pairs at 6.40 Å and in none at 6.56 Å. The real crystal's pattern can be another.", "It isn't an altermagnet, since a translation takes one spin's atoms to the other's, which makes the two spins' bands the same at every k-point. None of the orders that were searched is one.", "The remaining notes are on the crystal's structure and ground state.", "Another structure of this formula, one from the Materials Project in space group R-3m, lies 5 meV per atom below the crystal.", "The magnetic order is undecided, since the lowest states are too close to rank with confidence."]}}